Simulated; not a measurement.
{"formula": "KSrCu2Cl6", "space_group": "P-1", "property": "relaxed structure and formation energy", "method": {"name": "r²SCAN+U+rVV10 (U = 3 eV on Cu)", "program": "dft", "known_error": "On oxides, oxysalts and halides of mono- and divalent Cu in our tests, each left out of the fit of its elements' energies, it missed measured formation enthalpies by 0.02 eV per atom on average. Its competing phases and elements may have used any of our builds. Put on one zero, their energies agreed within 0.13 meV per atom in nine of ten, but about one magnetic run in fifty ended in another state."}, "notes": ["A learned potential took the relaxation's first steps, and DFT finished it. No distortion of lower symmetry was looked for, except any that an order of spins or orbitals brings, so the crystal may be unstable against one.", "The hull is built from a list of measured and predicted phases of these elements, in the same method. Most of those were relaxed by a learned potential and then loosely by DFT, which in a few left the potential's cell as it was.", "The energies of the metals with a U, and of O₂, F₂ and Cl₂, each have a shift that is fitted to measured formation enthalpies.", "The states at the Fermi level are averaged over about 0.1 eV.", "A label such as Cl1 counts that element's sites, in the structure's order.", "The formation energy is relative to bcc K, fcc Sr (ferromagnetic in r²SCAN+rVV10, unlike the real metal; the moments lower that metal by about 8 meV per Sr atom), Cu's fitted energy and Cl₂'s fitted energy.", "Our list of phases has no other structure of this formula, so none was compared.", "r²SCAN+U+rVV10 can choose the wrong magnetic order, or give one to a crystal that really has none.", "With a U, an order of the d orbitals can distort a crystal far more than it really does."], "caution": "Some of these results are doubtful; see the notes after them.", "structure": {"cell": {"a": 6.717, "b": 7.111, "c": 7.763, "alpha": 91.9, "beta": 114.71, "gamma": 116.67}, "sites": [["K", "1a", 0, 0, 0], ["Sr", "1g", 0, 0.5, 0.5], ["Cu", "2i", 0.4985, 0.7648, 0.2743], ["Cl", "2i", 0.1885, 0.2573, 0.7399], ["Cl", "2i", 0.2043, 0.4457, 0.2558], ["Cl", "2i", 0.4635, 0.9136, 0.7307]], "relaxed_in": "r²SCAN+U+rVV10 (U = 3 eV on Cu)", "before_relaxation": {"source": "a calculated one from the Alexandria database", "space_group": "R-3", "cell": {"a": 7.019, "c": 22.494}, "sites": [["K", "3a", 0, 0, 0], ["Sr", "3b", 0, 0, 0.5], ["Cu", "6c", 0, 0, 0.2432], ["Cl", "18f", 0.0103, 0.3603, 0.9121]]}}, "values": {"formation_energy_eV_per_atom": -1.57, "energy_above_hull_meV_per_atom": 117, "band_gap_eV": 0.0, "states_at_fermi_level_per_eV_per_atom": 0.88, "unenhanced_sommerfeld_coefficient_mJ_per_K2_per_mol_of_atoms": 2.07, "density_g_per_cm3": 2.67, "volume_Å3_per_atom": 28.97, "magnetic_order": "ferromagnetic", "kind_of_order_is_decided_in_this_method": false, "net_moment_μB_per_formula_unit": 1.0, "dimensions_of_bonding": 3, "is_polar": false, "nearest_neighbours_Å": {"Cu–Cl": 2.19, "Sr–Cl": 2.87, "K–Cl": 3.05}, "neighbours": {"K": "6 Cl (4 at 3.05 and 2 at 3.06 Å) [KCl₆ octahedron, angles 83 to 97°]", "Sr": "6 Cl (4 at 2.87 and 2 at 2.88 Å) [SrCl₆ octahedron, angles 86 to 94°]", "Cu": "3 Cl (2 at 2.19 and 1 at 2.22 Å) [CuCl₃ trigonal plane]", "Cl1": "1 Cu at 2.22 Å, 1 Sr at 2.87 Å and 1 K at 3.05 Å", "Cl2": "1 Cu at 2.19 Å, 1 Sr at 2.87 Å and 1 K at 3.05 Å", "Cl3": "1 Cu at 2.19 Å, 1 Sr at 2.88 Å and 1 K at 3.06 Å"}, "lowest_mixture_of_other_formulas": [{"formula": "KCuCl3", "space_group": "P2_1/c", "share_of_atoms": 0.5, "formation_energy_eV_per_atom": -1.373, "structure_is_from": "the Materials Project"}, {"formula": "SrCl2", "space_group": "Pnma", "share_of_atoms": 0.3, "formation_energy_eV_per_atom": -2.857, "structure_is_by_analogy": true}, {"formula": "CuCl", "space_group": "F-43m", "share_of_atoms": 0.2, "formation_energy_eV_per_atom": -0.718, "structure_is_from": "the Materials Project"}], "energy_above_that_mixture_meV_per_atom": 117}, "notes_on_the_results": {"notes": ["The crystal's relaxation began in space group R-3 with 10 atoms in the primitive cell, and didn't keep that symmetry.", "Through its 6 Cl, Sr shares corners with 6 Cu. Through its 3 Cl, Cu shares corners with 3 Sr. That count leaves out K.", "The SrCl₂ in the mixture lies 9 meV per atom below a measured form, which is in space group Fm-3m (COD 1541509).", "The magnetic order is undecided, since the lowest states are too close to rank with confidence.", "Occupations of the d shells' natural orbitals, out of 1 for each spin, with U = 3 eV on Cu: Cu, majority 1.00 × 2, 0.99 × 3 and minority 1.00 × 2, 0.99 × 2, 0.68.", "The electrons with a U may settle in several states, and this is the lowest that a search found in this cell. The orbitals with a U have less symmetry than the starting structure, and the atoms were free to follow.", "The crystal comes out as a metal with its U, which suits insulators: a U favours moments, and an order of charges or orbitals that would open a gap can be missed."]}, "run_times": {"relaxation_and_ground_state": ["The learned potential PET-MAD, first guess at the structure, which DFT may not use (10 atoms): 11 s on 4 vCPUs (Intel Xeon).", "r²SCAN+U+rVV10 single point (10 atoms, 36 k-points, spin-polarised): 75 s on 4 vCPUs (Intel Xeon).", "r²SCAN+U+rVV10 search for the lowest filling of the orbitals, 3 runs (10 atoms, spin-polarised, light settings): from 44 s (12 k-points) to 7.6 min (16 k-points) on 4 vCPUs (Intel Xeon), summing to 11 min.", "r²SCAN+U+rVV10 single point, 5 runs (10 atoms, spin-polarised): from 13 s (3×3×3 k-mesh, light settings) to 2.6 min (36 k-points) on 4 vCPUs (Intel Xeon), summing to 6.5 min.", "r²SCAN+U+rVV10 single point, 34 runs: from 8 s (10 atoms, 36 k-points, spin-polarised) to 83 s (20 atoms, 160 k-points, spin-polarised) on 16 vCPUs (Intel Xeon), summing to 16 min.", "r²SCAN+U+rVV10 relaxation, 3 runs (10 atoms, spin-polarised): from 34 s (150 k-points, 2 steps) to 2.0 min (162 k-points, 11 steps) on 16 vCPUs (Intel Xeon), summing to 3.7 min.", "r²SCAN+U+rVV10 single point with band energies, 2 runs (10 atoms, 320 k-points, spin-polarised): 65 s (bands at 394 k-points) and 78 s (bands at 7 k-points) on 16 vCPUs (Intel Xeon).", "Together these used 7.0 vCPU-hours."]}}